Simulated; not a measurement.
{"formula": "Tl3(SO4)F", "space_group": "P-43m", "property": "Bader charges", "method": {"name": "r²SCAN, with Bader's analysis of the density", "program": "our DFT code", "known_error": "In our tests on over 100 crystals, our DFT code's and VASP's mean charges of an element differed by 0.01 e in the median, and by about 0.3 e at most, in perchlorates, where our DFT code's match a calculation with all the electrons."}, "notes": ["A Bader charge is not an oxidation state: in a salt it's usually smaller, and in an alloy it also counts how the atoms share the space.", "Our own script averages the atoms' charges, and gives any maximum of the density on a bond between two like atoms of a non-metal or metalloid to those atoms.", "The values leave out spin–orbit coupling.", "The remaining notes are on the crystal's structure and ground state.", "The gap in r²SCAN is typically 20 to 30% too narrow, by our tests.", "With spin–orbit coupling a gap in r²SCAN is usually too narrow, so it needn't be nearer the real one than the gap without."], "values": {"mean_charges_e": {"Tl": 0.83, "S": 4.03, "O": -1.43, "F": -0.82}, "mean_basin_volumes_Å3": {"Tl": 29.7, "S": 3.7, "O": 16.6, "F": 14.9}}, "structure": {"cell": {"a": 5.583}, "sites": [["Tl", "3c", 0, 0.5, 0.5], ["S", "1a", 0, 0, 0], ["O", "4e", 0.1538, 0.1538, 0.1538], ["F", "1b", 0.5, 0.5, 0.5]], "relaxed_in": "r²SCAN", "starting_structure": "a calculated one, made by putting other elements into a structure from the Materials Project or the Crystallography Open Database and relaxing it with the learned potential PET-OMat"}, "ground_state": {"method": "r²SCAN", "program": "our DFT code", "energy_above_hull_meV_per_atom": 34, "magnetic_order": "none"}, "run_times": {"this_property": ["Our DFT code, r²SCAN single point with Bader charges (9 atoms, 256 k-points): 18 s on 4 vCPUs (Intel Xeon)."]}}